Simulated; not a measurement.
{"formula": "TaN", "space_group": "Fm-3m", "property": "dilute substitutional solute", "of": {"solute": "W"}, "method": {"name": "r²SCAN supercell, relaxed in a fixed cell and corrected for its strain", "program": "dft", "known_error": "In pure non-magnetic metals, plain r²SCAN missed 22 measured heats of solution by 0.13 eV on average and up to 0.5, 32 changes of volume by 0.6 Å³ and up to 3.8, with transition metals' the worst, and 18 bindings with a vacancy by 0.07 eV and up to 0.2, and all three heats at saturation were 0.3 to 0.7 eV too high; no compound was checked."}, "notes": ["One atom of W took the place of one of Ta or N in a supercell of 54 atoms that repeats every 9.3 Å, and the atoms were relaxed in the fixed cell. Each of two unlike sites was calculated.", "No site between the atoms was calculated. Each relaxation kept its starting symmetry, so a lower form with less would have been missed. Zero-point motion and the entropy of vibrations are left out.", "The values leave out spin–orbit coupling."], "caution": "Some of these results are doubtful; see the notes after them.", "values": {"replaces": "Ta", "heat_of_solution_from_its_element_eV": 1.75, "chemical_potential_of_the_replaced_atom_for_that_heat_from_its_element_eV": -0.6, "heat_of_solution_at_saturation_eV": 1.75, "change_of_volume_Å3_per_solute_atom": -1.0, "strongest_binding_with_a_neighbouring_vacancy_that_is_not_rare_at_that_chemical_potential_eV": null}, "structure": {"cell": {"a": 4.396}, "sites": [["Ta", "4a", 0, 0, 0], ["N", "4b", 0.5, 0.5, 0.5]], "relaxed_in": "r²SCAN", "starting_structure": "a calculated one from the Materials Project"}, "ground_state": {"method": "r²SCAN", "program": "dft", "energy_above_hull_meV_per_atom": 397, "magnetic_order": "none"}, "notes_on_the_results": {"notes": ["With a vacancy of N at 2.20 Å, a check fails. The crystal itself has a lower form, into which the defect lets it relax. With the atom put back, the supercell of 54 atoms relaxes to 41 meV per atom under the crystal, or 2.20 eV in all. There N has moved furthest, by 0.30 Å, and to within 0.1 Å the space group is I4mm. So any figure below for the binding energy is only as calculated, and doesn't count as a value.", "Its heat of solution on Ta is 1.75 eV, counted from bcc W (space group Im-3m). That is for the growth of the host that favours the solute most, with a chemical potential, counted from the element at 0 K, of −0.60 eV for Ta, in equilibrium with solid Ta₅N₆ from the Materials Project. It would be 8.37 eV on N, in the growth that favours each. None of the compounds of W that were calculated would form first in that growth, so the heat at saturation is the same. The higher that is, the less dissolves. The host lies 289 meV per atom above its competing phases, which set the chemical potentials. Its own atoms' are on average that much higher, and one element's may be several times that, which would shift the heats.", "Relaxing moves the nearest atoms: 6 N by 0.01 Å outwards on average. By the cell's stress and the host's bulk modulus, each atom of W would shrink the crystal by 1.0 Å³, or 9% of a mean atom's volume. The W has next to no moment.", "Its binding energy with a vacancy of N at 2.20 Å is −0.88 eV, so they repel. There the W, which is on Ta, moves 0.23 Å towards the empty site. With other neighbours it is −0.11 eV for Ta at 3.11 Å. Each is counted from the solute and the vacancy in cells of their own, with every cell corrected for its strain. A lone vacancy takes −2.79 eV on N and −2.47 eV on Ta, in the growth for which the heat of solution is given. A kind that takes over 0.3 eV more than the cheapest is rare, and its binding doesn't count.", "With a vacancy of Ta at 3.11 Å, a check fails. The crystal itself has a lower form, into which the defect lets it relax. With the atom put back, the supercell of 54 atoms relaxes to 45 meV per atom under the crystal, or 2.43 eV in all. There Ta has moved furthest, by 0.28 Å, and to within 0.1 Å the space group is Imm2. The electrons or holes that it frees crowd the bands of so small a supercell, which can make its energy far too high. That bears on no value, but does on any figure above for that site or pair.", "The remaining notes are on the crystal's structure and ground state.", "The crystal lies 397 meV per atom above another structure of this formula, a measured one (COD 2106407) in space group P-62m."]}, "run_times": {"this_property": ["Choice of a supercell: 3 s on 16 vCPUs (Intel Xeon).", "r²SCAN single point, 4 runs: from 3 s (2 atoms, 21×21×21 k-mesh) to 43 s (54 atoms, 7×7×7 k-mesh) on 4 vCPUs, summing to 55 s.", "r²SCAN single point, 18 runs: from 12 s (53 atoms, 3×3×3 k-mesh, spin-polarised) to 2.0 min (54 atoms, 7×7×7 k-mesh) on 16 vCPUs (AMD EPYC), summing to 13 min.", "r²SCAN relaxation in a fixed cell, 12 runs (3×3×3 k-mesh): from 11 s (54 atoms, 5 steps) to 60 s (53 atoms, 11 steps) on 16 vCPUs, summing to 5.6 min.", "Together these used 4.9 vCPU-hours.", "Its runs, timed or not, include those on the perfect crystal, but not any shared ones behind its elements' energies and its competing phases."]}}